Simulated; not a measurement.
{"formula": "Ti4VN", "space_group": "Cmc2_1", "property": "magnetic ground state among collinear orders", "method": {"name": "r²SCAN", "program": "dft", "known_error": "On metals of V to Ni other than oxides and halides in our tests, it told rightly whether a magnet has a net moment or is an antiferromagnet in 82 of 96, made strong magnets' net moments 14% too large on average, and gave moments to 13 of 22 that have no magnetic order. Its competing phases and elements may have used any of our builds. Put on one zero, their energies agreed within 0.13 meV per atom in nine of ten, but about one magnetic run in fifty ended in another state."}, "notes": ["The moments are spins alone, and a site's is that within a sphere whose radius is about 0.4 of its atom's shortest bond.", "A label such as Ti1 counts that element's sites, in the structure's order.", "Moments that are too large can reverse the polarisation's sign, as they do in iron.", "In our tests r²SCAN made most magnetic metals' net moments too large, a few by over half. A weak moment can be several times too large, and even a large one may not be real."], "caution": "Some of these results are doubtful; see the notes after them.", "values": {"magnetic_order": "ferromagnetic", "kind_of_order_is_decided_in_this_method": true, "net_moment_μB_per_formula_unit": 1.1, "magnetisation_T": 0.15, "site_moments_μB": {"Ti1": -0.14, "Ti2": -0.14, "Ti3": -0.36, "V": 1.78}, "spin_polarisation_at_fermi_level_percent": -7, "list_of_orders": [{"order": "parallel spins", "energy_meV_per_magnetic_atom": 0}, {"order": "spins opposed in none of the V–V pairs at 4.26 Å, all at 4.36 Å, none at 5.28 Å and all at 7.48 Å", "energy_meV_per_magnetic_atom": 16.8}, {"order": "spins opposed in none of the V–V pairs at 4.26 Å, 1/4 at 4.36 Å, 1/4 at 5.28 Å and half at 7.48 Å", "energy_meV_per_magnetic_atom": 21}, {"order": "spins opposed in none of the V–V pairs at 4.26 Å, half at 4.36 Å, half at 5.28 Å and all at 7.48 Å", "energy_meV_per_magnetic_atom": 44}, {"order": "spins opposed in all of the V–V pairs at 4.26 Å, all at 4.36 Å, half at 5.28 Å and half at 7.48 Å (1.3 μB on V)", "energy_meV_per_magnetic_atom": 131}]}, "structure": {"cell": {"a": 4.263, "b": 14.342, "c": 5.74}, "sites": [["Ti", "4a", 0, 0.0173, 0], ["Ti", "4a", 0, 0.1792, 0.4191], ["Ti", "4a", 0, 0.2085, 0.9283], ["Ti", "4a", 0, 0.4038, 0.2056], ["V", "4a", 0, 0.3854, 0.6996], ["N", "4a", 0, 0.0986, 0.7038]], "relaxed_in": "r²SCAN", "starting_structure": "a calculated one from the Alexandria database"}, "ground_state": {"method": "r²SCAN", "program": "dft", "energy_above_hull_meV_per_atom": 79}, "notes_on_the_results": {"notes": ["By their coarse meshes of k-points, the list's energies can be several meV off.", "The polarisation is averaged over about 0.1 eV, and is negative since it favours the minority spin.", "The opposed moments on Ti are too small to count in the order's name, and over 0.5 μB they would make it ferrimagnetic.", "This is the lowest state found from 12 collinear starts. The list's distances and energies, per V, are from rougher runs with fewer k-points, on the structure relaxed from parallel spins. With the two compared states relaxed and with the full k-points, the best other state lies 12.4 meV per V higher. The list leaves out further states, from +44 up."]}}